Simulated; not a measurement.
{"formula": "C12H14N2O2S", "space_group": "P2_1", "property": "relaxed structure and formation energy", "method": {"name": "r²SCAN+rVV10", "program": "dft", "known_error": "On molecular and organic crystals with hydrogen in our tests, none with a Hubbard U, it put 14 formation energies 0.1 eV per atom below their measured enthalpies, and made volumes 5% too small, on average. Its competing phases and elements may have used any of our builds. Put on one zero, their energies agreed within 0.13 meV per atom in nine of ten, but about one magnetic run in fifty ended in another state."}, "notes": ["The hull is built from a list of measured and predicted phases of these elements, in the same method. Most of those were relaxed by a learned potential and then loosely by DFT, which in a few left the potential's cell as it was.", "The formation energy leaves out zero-point energy, which matters with so much hydrogen, and in our tests those of compounds rich in N–H bonds lay 0.06 to 0.19 eV per atom below their measured enthalpies.", "The cohesive energy is relative to free atoms, and not to free molecules.", "An organic compound can lie far above the hull and still keep, since its bonds change only over high barriers.", "The groups are judged by their atoms' distances, and leave out bonds to metals.", "A label such as C1 counts that element's sites, in the structure's order.", "The formation energy is relative to graphite, H₂ molecules, O₂ molecules, N₂ molecules and orthorhombic S₈.", "Our list of phases has no other structure of this formula, so none was compared.", "In a crystal of molecules, the gap in r²SCAN+rVV10 was typically 35 to 45% narrower than by G₀W₀ in our tests."], "values": {"formation_energy_eV_per_atom": -0.168, "energy_above_hull_meV_per_atom": 193, "cohesive_energy_eV_per_atom": 4.8, "band_gap_eV": 3.83, "gap_is_direct": false, "least_direct_gap_eV": 3.89, "density_g_per_cm3": 1.51, "volume_Å3_per_atom": 8.89, "magnetic_order": "none", "covalent_groups_of_non_metals_per_formula_unit": {"C12H14N2O2S": 1}, "dimensions_of_bonding": 0, "is_polar": true, "nearest_neighbours_Å": {"H–O": 0.98, "H–N": 1.01, "C–H": 1.08, "C–N": 1.35, "C–C": 1.39, "C–O": 1.41, "C–S": 1.69}, "neighbours": {"C1, C2, C5, C9 and C10": "1 H at 1.08 to 1.09 Å and 2 C at 1.39 Å (C–C–C 120°)", "C3": "1 H at 1.10 Å, 1 O at 1.41 Å and 2 C at 1.52 and 1.54 Å", "C4": "2 H at 1.09 and 1.10 Å (109° apart), 1 O at 1.44 Å and 1 C at 1.52 Å (O–C–C 104°)", "C6": "3 C (2 at 1.39 and 1 at 1.50 Å)", "C7": "2 H at 1.09 Å (108° apart), 1 N at 1.45 Å and 1 C at 1.50 Å (N–C–C 113°)", "C8": "1 H at 1.09 Å, 1 N at 1.45 Å and 2 C at 1.54 and 1.56 Å", "C11": "2 N at 1.35 Å (109° apart) and 1 S at 1.69 Å", "C12": "1 H at 1.09 Å, 1 O at 1.41 Å, 1 N at 1.45 Å and 1 C at 1.56 Å", "H1, H2, H3, H5, H6, H7, H8, H9, H11, H12, H13 and H14": "1 C at 1.08 to 1.10 Å", "H4": "1 O at 0.98 Å, facing 1 S at 2.22 Å (O–H···S 171°)", "H10": "1 N at 1.01 Å, facing 1 O at 2.54 Å (N–H···O 111°)", "O1": "1 H at 0.98 Å and 1 C at 1.41 Å", "O2": "2 C at 1.41 and 1.44 Å (106° apart)", "N1": "3 C (1 at 1.35 and 2 at 1.45 Å)", "N2": "1 H at 1.01 Å and 2 C at 1.35 and 1.45 Å (C–N–C 114°)", "S": "1 C at 1.69 Å"}, "lowest_mixture_of_other_formulas": [{"formula": "C", "share_of_atoms": 0.371}, {"formula": "(NH4)2S", "space_group": "Fm-3m", "share_of_atoms": 0.355, "formation_energy_eV_per_atom": -0.377, "structure_is_from": "OQMD"}, {"formula": "H2O", "space_group": "R-3", "share_of_atoms": 0.194, "formation_energy_eV_per_atom": -1.067, "structure_is_from": "the Materials Project"}, {"formula": "CH4", "space_group": "I-43m", "share_of_atoms": 0.081, "formation_energy_eV_per_atom": -0.258, "structure_is_from": "the Materials Project"}], "energy_above_that_mixture_meV_per_atom": 193}, "structure": {"cell": {"a": 6.531, "b": 4.697, "c": 17.979, "beta": 91.39}, "sites": [["C", "2a", 0.0344, 0.0068, 0.4021], ["C", "2a", 0.0601, 0.795, 0.349], ["C", "2a", 0.0842, 0.6528, 0.1295], ["C", "2a", 0.1527, 0.5, 0.0601], ["C", "2a", 0.2012, 0.0985, 0.4452], ["C", "2a", 0.2526, 0.6765, 0.338], ["C", "2a", 0.2791, 0.4425, 0.282], ["C", "2a", 0.2912, 0.7457, 0.1647], ["C", "2a", 0.3941, 0.9814, 0.4343], ["C", "2a", 0.4199, 0.7721, 0.3808], ["C", "2a", 0.4475, 0.9189, 0.8117], ["C", "2a", 0.4374, 0.7451, 0.0977], ["H", "2a", -0.0003, 0.5128, 0.1666], ["H", "2a", 0.0363, 0.4887, 0.0159], ["H", "2a", 0.0702, 0.2184, 0.6841], ["H", "2a", 0.1052, 0.4718, 0.8499], ["H", "2a", 0.1152, 0.6026, 0.5909], ["H", "2a", 0.1289, 0.3538, 0.2666], ["H", "2a", 0.1808, 0.2632, 0.4866], ["H", "2a", 0.2066, 0.2846, 0.0733], ["H", "2a", 0.2785, 0.9515, 0.1925], ["H", "2a", 0.2893, -0.013, 0.9087], ["H", "2a", 0.3731, 0.2716, 0.3057], ["H", "2a", 0.4301, 0.1795, 0.6278], ["H", "2a", 0.524, 0.0548, 0.4678], ["H", "2a", 0.4838, 0.4435, 0.9146], ["O", "2a", 0.0341, 0.3918, 0.8926], ["O", "2a", 0.3179, 0.6727, 0.034], ["N", "2a", 0.3805, 0.5348, 0.2151], ["N", "2a", 0.4175, 0.0246, 0.8803], ["S", "2a", 0.2953, 0.6837, 0.7658]], "relaxed_in": "r²SCAN+rVV10", "before_relaxation": {"source": "a measured one from the Crystallography Open Database", "space_group": "P2_1", "cell": {"a": 6.625, "b": 4.841, "c": 17.915, "beta": 90.42}, "sites": [["C", "2a", 0.0371, 0, 0.4005], ["C", "2a", 0.0642, 0.7922, 0.3476], ["C", "2a", 0.0965, 0.6643, 0.1294], ["C", "2a", 0.1633, 0.5123, 0.0601], ["C", "2a", 0.1982, 0.0907, 0.4431], ["C", "2a", 0.2548, 0.6782, 0.3371], ["C", "2a", 0.2842, 0.4476, 0.2815], ["C", "2a", 0.2991, 0.7489, 0.1646], ["C", "2a", 0.388, 0.978, 0.4328], ["C", "2a", 0.4169, 0.7727, 0.3797], ["C", "2a", 0.4438, 0.9302, 0.8135], ["C", "2a", 0.4448, 0.7506, 0.0971], ["H", "2a", 0.03, 0.5535, 0.1631], ["H", "2a", 0.055, 0.5145, 0.0249], ["H", "2a", 0.057, 0.2285, 0.6817], ["H", "2a", 0.072, 0.4535, 0.8585], ["H", "2a", 0.087, 0.5745, 0.5919], ["H", "2a", 0.154, 0.3645, 0.2677], ["H", "2a", 0.171, 0.2135, 0.4803], ["H", "2a", 0.207, 0.3225, 0.0734], ["H", "2a", 0.3, 0.9265, 0.1922], ["H", "2a", 0.306, 0.0075, 0.9063], ["H", "2a", 0.366, 0.3075, 0.302], ["H", "2a", 0.448, 0.2025, 0.6296], ["H", "2a", 0.495, 0.0345, 0.4609], ["H", "2a", 0.495, 0.4175, 0.9123], ["O", "2a", 0.0138, 0.4016, 0.8932], ["O", "2a", 0.33, 0.6758, 0.0333], ["N", "2a", 0.3851, 0.5382, 0.2137], ["N", "2a", 0.4089, 0.0422, 0.8812], ["S", "2a", 0.2955, 0.6976, 0.7694]]}}, "measured": ["Measured at 120 K: a = 6.625 Å, b = 4.841 Å, c = 17.915 Å and β = 90.42° (Baumann and Baxendale, Organic letters, 2014; COD 1518305). The relaxed volume is 4.0% smaller. In the measured cell, the relaxed fractional coordinates put every atom but H within 0.14 Å of its measured place, and every H within 0.30 Å. A measured place of H is often rough, above all where it was found with X-rays, which hardly see H and put it too near the atom that it is bonded to."], "notes_on_the_results": {"notes": ["DFT reaches this structure both by itself and after a learned potential has taken the relaxation's first steps. No distortion of lower symmetry was looked for, except any that an order of spins or orbitals brings, so the crystal may be unstable against one.", "The strongest bonds, judged by their lengths, form separate C₁₂H₁₄O₂N₂S groups, and the shortest contact between those is H–S at 2.22 Å. Between atoms other than H it is O–N at 3.05 Å.", "No moments survive from a start with parallel spins.", "The band gap is indirect, from the zone-boundary point k = (0, 0.5, 0) to the zone-boundary point k = (0.5, 0, 0). The least direct gap lies at a point near k = (0.28, 0, 0.4). Here k is in the reciprocal axes of the conventional cell."]}, "run_times": {"relaxation_and_ground_state": ["The learned potential PET-MAD, first guess at the structure, which DFT may not use (62 atoms): 30 s on 4 vCPUs (AMD EPYC).", "r²SCAN+rVV10 single point, 2 runs (62 atoms, 16 k-points, spin-polarised): 17 to 22 s each on 16 vCPUs (Intel Xeon).", "r²SCAN+rVV10 relaxation, 4 runs (62 atoms): from 18 s (15 k-points, 7 steps) to 50 s (16 k-points, 13 steps) on 16 vCPUs (Intel Xeon), summing to 1.9 min.", "r²SCAN+rVV10 single point with band energies, 3 runs (62 atoms, 18 k-points): from 25 s (bands at 22 k-points) to 57 s (bands at 51 k-points) on 16 vCPUs (Intel Xeon), summing to 1.9 min.", "Together these used 73 vCPU-minutes."]}}